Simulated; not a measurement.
{"formula": "In2GaF5", "space_group": "P4/mmm", "property": "electric field gradients and quadrupole couplings", "method": {"name": "r²SCAN", "program": "dft", "known_error": "In our tests on 74 crystals, 83 quadrupole couplings of various elements lay typically 10% from the measured ones, and within 25% four times in five, though small ones can be far off."}, "notes": ["The gradients are for atoms at rest. Vzz is the tensor's principal value of largest size. A coupling is the size of eQVzz/h, for the isotope's tabulated quadrupole moment Q (Stone, IAEA, INDC(NDS)-0833, 2021). A site's number counts its element's sites in the structure's order.", "Spin–orbit coupling is left out, which can move the gradients at and beside In. In our tests it moved some heavy elements' by next to nothing, and Bi's in Bi₂Se₃ by over half.", "The remaining notes are on the crystal's structure and ground state.", "The gap of a halide in r²SCAN is typically 25 to 35% too narrow, by our tests."], "caution": "The crystal's structure or ground state is in some doubt; see the notes after the results.", "values": {"sites": {"In": {"Vzz_1e21_V_per_m2": 2.26, "asymmetry": 0.31, "isotope": "115In", "quadrupole_coupling_size_MHz": 42.2, "highest_NQR_line_MHz": 6.98}, "Ga": {"Vzz_1e21_V_per_m2": 7.82, "asymmetry": 0.0, "Vzz_axis": "along c (towards a neighbouring F)", "isotope": "69Ga", "quadrupole_coupling_size_MHz": 32.3, "highest_NQR_line_MHz": 16.2}, "F1": {"Vzz_1e21_V_per_m2": 12.1, "asymmetry": 0.0}, "F2": {"Vzz_1e21_V_per_m2": 7.78, "asymmetry": 0.05}}}, "structure": {"cell": {"a": 6.175, "c": 3.893}, "sites": [["In", "2e", 0, 0.5, 0.5], ["Ga", "1a", 0, 0, 0], ["F", "1b", 0, 0, 0.5], ["F", "4j", 0.2143, 0.2143, 0]], "relaxed_in": "r²SCAN", "starting_structure": "a calculated one, made by putting other elements into a structure from the Materials Project or the Crystallography Open Database and relaxing it with the learned potential PET-OMat"}, "ground_state": {"method": "r²SCAN", "program": "dft", "energy_above_hull_meV_per_atom": 77, "magnetic_order": "none"}, "notes_on_the_results": {"notes": ["By Löwdin's projections, Ga's p orbital along the axis of Vzz holds 0.38 electrons, and the two across it 0.40 each on average. These counts move charge from anions to cations, so they compare only between sites with like neighbours, and to about 0.03 electron. In our tests an imbalance of under 0.2 electron followed the gradient poorly.", "The remaining notes are on the crystal's structure and ground state.", "Another structure of this formula, one from Alexandria in space group C2/c, lies 55 meV per atom below the crystal."]}, "run_times": {"this_property": ["r²SCAN single point with electric field gradients (8 atoms, 250 k-points): 6 s on 4 vCPUs (AMD EPYC).", "r²SCAN single point (8 atoms, 250 k-points): 8 s on 4 vCPUs (AMD EPYC).", "Together these used 56 vCPU-seconds."]}}